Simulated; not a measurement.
{"title": "Selective deposition: binding and first reactions of hexyne [3-hexyne] on amorphous SiO₂ with 4.1 OH per nm²", "notation": "A star marks what is bound to the surface. ·H marks a molecule or ligand that has taken up a hydrogen.", "series": [{"series": "Selective deposition: hexyne [3-hexyne] on each surface", "what_changes": "the surface"}, {"series": "Selective deposition: each inhibitor on amorphous SiO₂ with 4.1 OH per nm²", "what_changes": "the inhibitor"}], "method": {"slab": "The slab was cut from a glass that the learned potential PET-MAD-S 1.6 quenched from the melt, and that r²SCAN+rVV10 relaxed to zero stress. Its lower part is held, and the cut bonds there are capped with H or OH. That potential chose which silanols to condense, and annealed the top, and r²SCAN+rVV10 then chose among several forms. For this record DFT relaxed all but the 34 held atoms of the slab's 101 (Si₂₉H₁₂O₆₀), in a periodic cell of 12.05 by 12.04 Å at 91° (1.45 nm²) that is 32.5 Å high.", "dft": "Plane-wave PAW DFT, with a cutoff of 540 eV (around which the plane waves fade out), the Γ point alone, Gaussian smearing of 0.01 eV and a dipole correction. Each gas is one molecule in a box, at the same cutoff. Structures were converged on r²SCAN+rVV10's own forces, to 0.03 eV/Å unless a doubt says otherwise, by our optimiser, in which a learned potential only chooses the next point. Each energy is then a single point with a search for lower electronic states, magnetic ones included. The values in HSE06-D3(BJ), optB88-vdW, rev-vdW-DF2 and ωB97M-V are such single points on r²SCAN+rVV10's structures, and not those methods' own minima or saddles.", "search_for_poses": "Poses of the whole molecule were proposed by the learned potential PET-MAD-S 1.6.0 and another learned potential, from 240 starts and by brief heating. DFT relaxed 6 of the lowest. The bound state is the lowest that stayed whole, of those and of the reactions' own starts, and a lower one may exist.", "search_for_reactions": "The sorts of reaction were chosen by rule, from the molecule's groups and the face's sites. Each was searched with the potential PET-MAD (PET-MAD-S 1.6, learned from r²SCAN without spin), with D3(BJ) added, from many docked starts at a few sites of each kind and from the lowest poses, by climbing from half-made bonds and by driving them. A second search with a learned potential proposed further paths. DFT followed the likeliest paths of the likeliest sorts, going by their tops and by how firmly their products are held. A product is its own path's, and a lower one may lie at another site. A saddle has a negative curvature in DFT, and was followed down on both sides. No barrier was searched for between the gas, the bound state and a path's own start. A lower path, or another reaction altogether, may exist.", "warnings": "The optimiser's points go through the program's interface for dynamics, which can warn of a trajectory's energy whenever the search jumps to an unrelated structure. A real change of electronic state at a given structure shows against its single point, and is then listed as a doubt.", "states": "All of these are r²SCAN+rVV10's, unless a key names another method. An atom's number is its place in the cell, and a bonded neighbour is any atom within about 1.3 times the sum of the covalent radii, which at a saddle can be a mere contact. Energies count from the surface before the step, with any arriving gas far away. An imaginary wavenumber is from DFT's curvature along a direction that the optimiser's model gave, so its size is a lower limit. A slab's gap and edges are those of the whole thin slab at its k-points, surface states and underside included, so they aren't the material's own. Where a molecule has no bound empty level, its LUMO is a state of its box. The dipole is the whole cell's, and is positive where its positive end is on top. Lists of vibrations hold the other atoms still, and so can give a smaller imaginary one. Positions are those of the molecule and the atoms that hold it, with the vacuum along +z."}, "known_errors": ["This method's transition states missed our check against measurements: r²SCAN+rVV10 put 18 of 19, mostly of small molecules on silicon and metals, lower against the gas than experiments do, and was off by 0.38 eV on average (76% of their mean size, or 3.7 decades in a rate at 250 °C), and rev-vdW-DF2 by 0.30 eV (59%). A second check judged r²SCAN+rVV10's mean errors by pass marks that we fixed beforehand. Its measurements are mostly of small molecules, and its desorptions mostly of weakly bound ones, near 200 K. The 55 free-energy barriers to desorption from metals were 22% off, mostly too high, which passes, but is no better than guessing one value for all (rev-vdW-DF2 was 30% off, mostly too low, and misses). Without Au and Ag r²SCAN+rVV10's error is 32%, which would miss. The 31 on bare oxides and graphite were 18% off, which passes (rev-vdW-DF2 was 29% off, and misses). The 20 prefactors of desorption were 1.5 decades off, mostly too high, which only just passes, but is no better than guessing one value for all. The 16 free-energy barriers to a first reaction on metals were 26% off, mostly too low, which misses (rev-vdW-DF2 was 26% off, mostly too low, and misses). The 14 free-energy barriers to a layer's decomposition on metals were 51% off, mostly too high, which misses, and is no better than guessing one value for all (rev-vdW-DF2 was 50% off, and misses). The worst was four times too high, in a perfect layer that left its fragments no free site, and 3 more layers gave no value. The 10 chances that a precursor reacts at a collision were 4.2 decades off, too high in 8, which misses, and is no better than guessing one value for all (rev-vdW-DF2 was 4.0 decades off, too high in 8, and misses). About half of those references are our estimates from the dose that saturates a face, whereas the calculation is for its best site. The 12 chances that H₂ or CH₄ reacts at a collision with a metal were 1.6 decades off, too high in 12, which passes (rev-vdW-DF2 was 1.0 decades off, too high in 10, and passes). The 43 full layers' densities were 27% off, which misses. On metals the outcome was right for 42 of 43 molecules that react on heating, and 18 of 27 that leave whole, which misses. Another 5 of its slowest cases hadn't ended. No rate was checked for a precursor of Mo, Ru or Hf, on a native oxide, or for any precursor on a layer.", "In r²SCAN+rVV10, 39 bound states moved by 0.02 eV on average (1% of the binding), and by 0.2 eV at most. The tops of 34 fastest reactions moved by 0.11 eV (11% of the barrier): four were lower by 0.1 to 0.5 eV, and three were higher, the worst by 0.8 and 1.2 eV. Once a slower reaction's top fell by 0.5 eV, which made it the fastest. Both searches share their potentials and their rules for sites, so they can miss the same path.", "Outside the rates, energies are electronic ones, extrapolated to no smearing, with no zero-point, thermal or entropy terms and no spin–orbit coupling. They hold for this slab and coverage, and the slab's size wasn't varied for this case.", "The face is one ideal slab, without steps, defects or impurities other than any that its description names, and it carries one such molecule in each cell.", "These are calculated steps on ideal slabs, and no forecast of whether or where a film grows, even where the methods agree. A rule that we built on such steps called 22 of 50 published cases of selective deposition rightly (44%), where always saying “no selectivity” gets 25.", "The SiO₂ slab isn't in its lowest form. The values here count from the slab as it was prepared, unless they say otherwise."], "doubts": ["This is one patch of 1.5 nm² of one glass, whose sites differ from each other and from other patches'. It has strained small rings, and hollows about 5 Å deep."], "binding": {"value": {"quantity": "adsorption energy, which is negative where it binds. With its sign turned it's the barrier to desorption, if none lies in the way of adsorption", "eV": {"r²SCAN+rVV10": -0.88, "HSE06-D3(BJ)": -0.93, "optB88-vdW": -1.01, "rev-vdW-DF2": -0.83, "ωB97M-V": -0.86}, "agreement": "The slab's 5 methods with dispersion agree on the sign, and span 0.18 eV, or 20% of r²SCAN+rVV10's value."}, "relaxed_poses_above_the_lowest_in_r²SCAN+rVV10_eV": "0.00, 0.03, 0.04, 0.05, 0.20 (it reacted), 0.23 (it reacted). These are the relaxations' own energies, before any search for a lower magnetic state.", "shortest_distances_Å": {"its C to the face's H": 2.14}, "states": {"the surface alone": {"bonded_neighbours_Å": {"H101": "O100 0.96"}, "bader_charges_e": {"H101": 0.62}, "gap_eV": {"r²SCAN+rVV10": 6.22, "HSE06-D3(BJ)": 7.34}, "band_edges_from_the_vacuum_eV": {"r²SCAN+rVV10": {"highest_filled": -8.15, "lowest_empty": -1.93}, "HSE06-D3(BJ)": {"highest_filled": -9.09, "lowest_empty": -1.75}}, "dipole_e_Å": -0.49}, "the free molecule": {"bonded_neighbours_Å": {"C102": "H110 1.09, H108 1.09, H109 1.09, C103 1.53", "C104": "C105 1.21, C103 1.45", "C105": "C104 1.21, C106 1.45"}, "bader_charges_e": {"C102": 0.06, "C104": -0.21, "C105": -0.21}, "homo_lumo_gap_eV": {"r²SCAN+rVV10": 5.93, "HSE06-D3(BJ)": 6.21}}, "the bound molecule": {"bonded_neighbours_Å": {"H101": "O100 0.97", "C102": "H109 1.09, H108 1.09, H110 1.09, C103 1.53", "C104": "C105 1.21, C103 1.46", "C105": "C104 1.21, C106 1.46"}, "bader_charges_e": {"H101": 0.63, "C102": 0.05, "C104": -0.23, "C105": -0.25, "sum over the atoms from the gas": 0.08}, "gap_eV": {"r²SCAN+rVV10": 5.43, "HSE06-D3(BJ)": 6.26}, "dipole_e_Å": -0.29}}, "vibrations": {"method": "r²SCAN+rVV10, harmonic, with imaginary wavenumbers written as negative", "moving_atoms": "C6H10", "zero_point_energy_less_the_reactants_eV": 0.03, "wavenumbers_per_cm": [3130, 3119, 3116, 3114, 3050, 3048, 3037, 3035, 3016, 3015, 2291, 1499, 1497, 1491, 1486, 1464, 1457, 1406, 1399, 1338, 1329, 1286, 1285, 1154, 1102, 1099, 1077, 1072, 988, 929, 782, 780, 693, 540, 480, 358, 334, 244, 240, 156, 135, 86, 66, 61, 58, 50, 33, 23]}, "positions_Å": "O100 11.06 5.35 15.85; H101 11.77 4.75 16.12; C102 14.91 1.54 16.11; C103 14.13 2.81 15.76; C104 13.07 3.08 16.73; C105 12.22 3.24 17.58; C106 11.20 3.43 18.60; C107 10.05 2.42 18.50; H108 15.36 1.62 17.10; H109 15.71 1.38 15.39; H110 14.25 0.67 16.10; H111 13.69 2.71 14.76; H112 14.80 3.67 15.72; H113 11.68 3.36 19.58; H114 10.81 4.45 18.52; H115 9.52 2.51 17.55; H116 9.33 2.60 19.30; H117 10.42 1.40 18.59"}, "reactions": [{"sort": "addition of the face's O–H across its C≡C bond", "equation": "O–H* + hexyne → O–(hexyne·H)*", "reacting_bonds": {"where_the_path's_search_began": "at an OH bonded to one Si, with the proton of a neighbour, an OH bonded to one Si", "bonds_to_form": ["H97–C104", "C105–O98"], "bonds_to_break": ["O96–H97"], "pairs_that_the_search_drew_together": ["H99–O96"], "bonds_free_to_break_or_stay": ["O98–H99"]}, "outcome": "One saddle was found on the path. The product has a lower form, which a learned potential found and DFT relaxed, and the way to it wasn't calculated. The reaction energy is that form's.", "values": [{"quantity": "barrier, from the bound molecule to the highest saddle", "eV": {"r²SCAN+rVV10": 1.56, "HSE06-D3(BJ)": 1.81, "optB88-vdW": 1.52, "rev-vdW-DF2": 1.46, "ωB97M-V": 1.88}, "agreement": "The slab's 5 methods with dispersion span 0.42 eV, or 27% of r²SCAN+rVV10's value."}, {"quantity": "energy of the highest saddle, from the reactants apart", "eV": {"r²SCAN+rVV10": 0.68, "HSE06-D3(BJ)": 0.88, "optB88-vdW": 0.51, "rev-vdW-DF2": 0.64, "ωB97M-V": 1.02}, "agreement": "The slab's 5 methods with dispersion agree on the sign, and span 0.51 eV, or 75% of r²SCAN+rVV10's value."}, {"quantity": "reaction energy with all the products on the surface, from the reactants apart", "eV": {"r²SCAN+rVV10": -1.53, "HSE06-D3(BJ)": -1.6, "optB88-vdW": -1.63, "rev-vdW-DF2": -1.47, "ωB97M-V": -1.49}, "agreement": "The slab's 5 methods with dispersion agree on the sign, and span 0.16 eV, or 10% of r²SCAN+rVV10's value."}], "states": [{"state": "the path's start", "is": "a minimum", "energy_eV": -0.8, "lengths_Å": {"H97–C104": 2.11, "C105–O98": 3.91, "O96–H97": 0.98, "H99–O96": 1.72, "O98–H99": 0.98}, "bonded_neighbours_Å": {"O96": "H97 0.98, Si72 1.63", "H97": "O96 0.98", "O98": "H99 0.98, Si74 1.59", "H99": "O98 0.98", "C104": "C105 1.21, C103 1.46", "C105": "C104 1.21, C106 1.46"}, "bader_charges_e": {"O96": -1.46, "H97": 0.62, "O98": -1.5, "H99": 0.66, "C104": -0.22, "C105": -0.24, "sum over the atoms from the gas": 0.04}, "gap_eV": {"r²SCAN+rVV10": 4.94, "HSE06-D3(BJ)": 5.76}, "dipole_e_Å": -0.44}, {"state": "the saddle", "is": "a saddle", "energy_eV": 0.68, "lengths_Å": {"H97–C104": 1.18, "C105–O98": 2.37, "O96–H97": 1.55, "H99–O96": 1.42, "O98–H99": 1.04}, "angles_deg": {"O96–H97–C104": 169, "H99–O98–C105": 92}, "imaginary_wavenumber_per_cm": 145, "bonded_neighbours_Å": {"O96": "Si72 1.60", "H97": "C104 1.18", "O98": "H99 1.04, Si74 1.60", "H99": "O98 1.04", "C104": "H97 1.18, C105 1.26, C103 1.51", "C105": "C104 1.26, C106 1.43"}, "bader_charges_e": {"O96": -1.5, "H97": 0.34, "O98": -1.49, "H99": 0.67, "C104": 0.18, "C105": -0.42, "sum over the atoms from the gas": 0.4}, "gap_eV": {"r²SCAN+rVV10": 3.73, "HSE06-D3(BJ)": 4.75}, "dipole_e_Å": 0.22}, {"state": "the path's end", "is": "a minimum", "energy_eV": -1.38, "lengths_Å": {"H97–C104": 1.09, "C105–O98": 1.44, "O96–H97": 2.83, "H99–O96": 0.98, "O98–H99": 1.68}, "bonded_neighbours_Å": {"O96": "H99 0.98, Si72 1.61", "H97": "C104 1.09", "O98": "C105 1.44, Si74 1.63", "H99": "O96 0.98", "C104": "H97 1.09, C105 1.33, C103 1.50", "C105": "C104 1.33, C106 1.49, O98 1.44"}, "bader_charges_e": {"O96": -1.5, "H97": 0.02, "O98": -1.42, "H99": 0.66, "C104": 0.01, "C105": 0.33, "sum over the atoms from the gas": 0.61}, "gap_eV": {"r²SCAN+rVV10": 4.39, "HSE06-D3(BJ)": 5.17}, "dipole_e_Å": -0.4}, {"state": "the settled product", "bonded_neighbours_Å": {"O96": "H99 0.98, Si72 1.61", "H97": "C104 1.09", "O98": "C105 1.42, Si74 1.63", "H99": "O96 0.98", "C104": "H97 1.09, C105 1.33, C103 1.49", "C105": "C104 1.33, C106 1.49, O98 1.42"}, "bader_charges_e": {"O96": -1.5, "H97": 0.03, "O98": -1.43, "H99": 0.66, "C104": 0.01, "C105": 0.35}, "gap_eV": {"r²SCAN+rVV10": 4.46, "HSE06-D3(BJ)": 5.23}, "dipole_e_Å": -0.36}], "vibrations_at_its_top": {"method": "r²SCAN+rVV10, harmonic, with imaginary wavenumbers written as negative", "moving_atoms": "C6H13O4", "zero_point_energy_less_the_reactants_eV": -0.09, "wavenumbers_per_cm": [3680, 3146, 3126, 3109, 3099, 3072, 3054, 3047, 3039, 3022, 2939, 2337, 1985, 1800, 1498, 1497, 1491, 1485, 1458, 1418, 1401, 1399, 1390, 1340, 1331, 1278, 1243, 1207, 1117, 1101, 1087, 1081, 1063, 1032, 1004, 989, 954, 949, 922, 850, 784, 764, 755, 728, 717, 581, 506, 490, 406, 372, 359, 339, 322, 306, 297, 252, 243, 225, 220, 174, 155, 132, 126, 118, 87, 57, 27, 7, -101]}, "positions_Å": {"the saddle": "Si72 8.23 6.43 14.74; Si74 7.44 1.88 14.82; O96 8.32 5.17 15.72; H97 7.08 5.21 16.64; O98 7.48 2.89 16.07; H99 7.89 3.82 15.85; C102 4.22 6.09 18.64; C103 5.49 6.32 17.83; C104 6.07 5.07 17.24; C105 5.66 3.88 17.22; C106 4.96 2.64 17.34; C107 5.59 1.59 18.25; H108 3.43 5.68 18.01; H109 3.86 7.03 19.05; H110 4.39 5.41 19.47; H111 6.27 6.78 18.44; H112 5.33 7.01 17.00; H113 3.99 2.97 17.75; H114 4.74 2.23 16.35; H115 6.55 1.28 17.86; H116 4.94 0.72 18.31; H117 5.74 1.98 19.26", "the settled product": "Si72 8.29 6.36 14.72; Si74 7.36 1.87 14.83; O96 8.58 5.00 15.54; H97 5.65 4.47 14.86; O98 7.15 2.86 16.12; H99 7.92 4.32 15.78; C102 3.85 6.18 16.29; C103 3.81 4.66 16.05; C104 5.16 4.10 15.76; C105 5.84 3.23 16.51; C106 5.46 2.58 17.79; C107 6.34 3.03 18.95; H108 4.49 6.41 17.15; H109 2.85 6.56 16.47; H110 4.27 6.70 15.42; H111 3.16 4.46 15.19; H112 3.35 4.17 16.90; H113 4.41 2.79 18.00; H114 5.55 1.49 17.66; H115 7.39 2.83 18.75; H116 6.06 2.51 19.87; H117 6.23 4.11 19.12"}}, {"sort": "a reaction in which the face's Si–O bond parts", "equation": "hexyne → C₆H₁₀(HO)*, with what it took from the face in brackets", "reacting_bonds": {"where_the_path's_search_began": "as in a pose that reacted while it was relaxed", "bonds_to_form": ["C105–Si71", "C104–O92"], "bonds_to_break": ["Si71–O92"]}, "outcome": "One saddle was found on the path. The product has a lower form, which a learned potential found and DFT relaxed, and the way to it wasn't calculated. The reaction energy is that form's.", "values": [{"quantity": "barrier, from the bound molecule to the highest saddle", "eV": {"r²SCAN+rVV10": 2.08, "HSE06-D3(BJ)": 2.16, "optB88-vdW": 2.02, "rev-vdW-DF2": 1.96, "ωB97M-V": 2.18}, "agreement": "The slab's 5 methods with dispersion span 0.22 eV, or 11% of r²SCAN+rVV10's value."}, {"quantity": "energy of the highest saddle, from the reactants apart", "eV": {"r²SCAN+rVV10": 1.21, "HSE06-D3(BJ)": 1.23, "optB88-vdW": 1.01, "rev-vdW-DF2": 1.14, "ωB97M-V": 1.32}, "agreement": "The slab's 5 methods with dispersion agree on the sign, and span 0.31 eV, or 26% of r²SCAN+rVV10's value."}, {"quantity": "reaction energy with all the products on the surface, from the reactants apart", "eV": {"r²SCAN+rVV10": -0.95, "HSE06-D3(BJ)": -1.07, "optB88-vdW": -1.06, "rev-vdW-DF2": -0.95, "ωB97M-V": -0.83}, "agreement": "The slab's 5 methods with dispersion agree on the sign, and span 0.24 eV, or 25% of r²SCAN+rVV10's value."}], "notes": ["Where two minima follow each other on the path, the saddle between them wasn't located. They can differ in conformation or in bonding."], "states": [{"state": "the saddle", "is": "a saddle", "energy_eV": 1.21, "lengths_Å": {"C105–Si71": 2.04, "C104–O92": 1.89, "Si71–O92": 1.75}, "angles_deg": {"O92–Si71–C105": 77, "Si71–O92–C104": 89}, "imaginary_wavenumber_per_cm": 294, "bonded_neighbours_Å": {"Si71": "O78 1.65, O66 1.69, O65 1.69, O92 1.75, C105 2.04", "O92": "H93 0.97, Si71 1.75", "C104": "C105 1.27, C103 1.46", "C105": "C104 1.27, C106 1.49, Si71 2.04"}, "bader_charges_e": {"Si71": 3.3, "O92": -1.28, "C104": -0.31, "C105": -0.2, "sum over the atoms from the gas": -0.03}, "gap_eV": {"r²SCAN+rVV10": 4.91, "HSE06-D3(BJ)": 5.91}, "dipole_e_Å": -0.09}, {"state": "the settled product", "bonded_neighbours_Å": {"Si71": "O78 1.62, O65 1.64, O66 1.66, C105 1.82", "O92": "H93 0.98, C104 1.38", "C104": "C105 1.35, C103 1.49, O92 1.38", "C105": "C104 1.35, C106 1.52, Si71 1.82"}, "bader_charges_e": {"Si71": 3.25, "O92": -1.19, "C104": 0.45, "C105": -0.8}, "gap_eV": {"r²SCAN+rVV10": 4.44, "HSE06-D3(BJ)": 5.22}, "dipole_e_Å": -0.46}]}], "rates": {"about": "Rates are by transition-state theory, from each named method's energies on r²SCAN+rVV10's structures, with a value for each temperature. The spread is the range of the methods' logarithms. rev-vdW-DF2 and optB88-vdW are close kin, so their agreement shows little. Gases are ideal, with their translation, rigid rotation, symmetry number and spin. Calculated vibrations are r²SCAN+rVV10's harmonic ones, of the whole molecule and of the surface's light atoms that it engages. A small imaginary one counts as real, and any under 50 cm⁻¹ is raised to that. Estimated vibrations come from a rule of ours, which turns a gas's rigid motions into soft vibrations and is fitted to calculated ones, so their prefactors are only typical ones. On 919 calculated states, most of them outside that fit, it misses the free energy's thermal part by 12% on average (about 13-fold in a rate at 280 °C), and by far more with bulky ligands, so it's shifted to match a like calculated state where there is one. Every site is taken to cover 0.2 nm², to match the calculated one, to ignore its neighbours and to trap each molecule that strikes it while it's empty. Desorption follows from that by detailed balance. “At once” marks a constant over kT/h, about 10¹³ s⁻¹, where this theory fails and no spread is given. A reaction's rate is how fast an unreacted site is converted for good, if that were its only reaction. A product can fall back until its by-product leaves, or until a further step uses it up, which is assumed to take a second. Only the time that a site spends unreacted is counted, so a rate can exceed that step's. The rate includes the wait for a molecule, so it can't exceed the collisions, and methods that all reach that limit may still differ on the barrier. Tunnelling, other conformers and a weakly bound molecule's free gliding are left out, so the spread isn't the whole error. These are single steps on an ideal face, and not rates of growth.", "celsius": [150, 250, 350, 450], "gas_pressure_Pa": 10, "log10_collisions_with_a_site_per_second": [4.5, 4.4, 4.4, 4.3], "the_whole_molecule": {"vibrations": "calculated", "entropy_of_adsorption_J_per_mol_K_at_250_C_and_1_bar": -158, "desorption": {"log10_prefactor_per_second_at_250_C": 16.4, "arrhenius_activation_energy_eV_at_250_C": {"r²SCAN+rVV10": 0.76, "rev-vdW-DF2": 0.71, "optB88-vdW": 0.89, "HSE06-D3(BJ)": 0.81, "ωB97M-V": 0.74}, "log10_rate_constant_per_second": {"r²SCAN+rVV10": [7.3, 9.1, 10.2, 11.1], "rev-vdW-DF2": [7.9, 9.6, 10.7, 11.4], "optB88-vdW": [5.7, 7.8, 9.2, 10.1], "HSE06-D3(BJ)": [6.7, 8.6, 9.8, 10.7], "ωB97M-V": [7.6, 9.3, 10.4, 11.2], "spread": [2.2, 1.8, 1.5, 1.3]}}, "log10_share_of_sites_taken_if_it_did_not_react": {"r²SCAN+rVV10": [-2.9, -4.7, -5.9, -6.7], "rev-vdW-DF2": [-3.5, -5.2, -6.3, -7.1], "optB88-vdW": [-1.3, -3.4, -4.8, -5.8], "HSE06-D3(BJ)": [-2.3, -4.2, -5.5, -6.4], "ωB97M-V": [-3.1, -4.9, -6.0, -6.9], "spread": [2.2, 1.8, 1.5, 1.3]}}, "reactions": [{"equation": "O–H* + hexyne → O–(hexyne·H)*", "vibrations": "calculated", "over_its_transition_state_from_the_bound_molecule": {"log10_prefactor_per_second_at_250_C": 11.0, "arrhenius_activation_energy_eV_at_250_C": {"r²SCAN+rVV10": 1.41, "rev-vdW-DF2": 1.31, "optB88-vdW": 1.37, "HSE06-D3(BJ)": 1.66, "ωB97M-V": 1.73}, "log10_rate_constant_per_second": {"r²SCAN+rVV10": [-5.8, -2.6, -0.4, 1.2], "rev-vdW-DF2": [-4.7, -1.7, 0.4, 1.8], "optB88-vdW": [-5.4, -2.3, -0.1, 1.4], "HSE06-D3(BJ)": [-8.8, -5.0, -2.4, -0.6], "ωB97M-V": [-9.6, -5.7, -3.0, -1.1], "spread": [4.9, 4.0, 3.4, 2.9]}}, "log10_reverse_rate_constant_per_second": {"r²SCAN+rVV10": [-11.6, -6.9, -3.7, -1.3], "rev-vdW-DF2": [-10.3, -5.8, -2.8, -0.6], "optB88-vdW": [-10.7, -6.2, -3.1, -0.8], "HSE06-D3(BJ)": [-14.7, -9.4, -5.8, -3.2], "ωB97M-V": [-15.1, -9.7, -6.0, -3.4], "spread": [4.8, 3.9, 3.2, 2.8]}, "log10_chance_that_a_colliding_molecule_reacts_before_it_leaves": {"r²SCAN+rVV10": [-13.1, -11.7, -10.7, -9.9], "rev-vdW-DF2": [-12.6, -11.2, -10.3, -9.7], "optB88-vdW": [-11.1, -10.1, -9.3, -8.8], "HSE06-D3(BJ)": [-15.5, -13.6, -12.3, -11.3], "ωB97M-V": [-17.2, -15.0, -13.4, -12.3], "spread": [6.1, 4.9, 4.1, 3.5]}, "log10_rate_per_site_per_second_if_it_were_the_only_reaction": {"r²SCAN+rVV10": [-8.7, -7.3, -6.3, -5.6], "rev-vdW-DF2": [-8.1, -6.8, -5.9, -5.4], "optB88-vdW": [-6.7, -5.6, -4.9, -4.5], "HSE06-D3(BJ)": [-11.0, -9.2, -7.9, -7.0], "ωB97M-V": [-12.7, -10.6, -9.1, -8.0], "spread": [6.0, 5.0, 4.2, 3.5]}}, {"equation": "hexyne → C₆H₁₀(HO)*, with what it took from the face in brackets", "vibrations": "calculated and estimated", "over_its_transition_state_from_the_bound_molecule": {"log10_prefactor_per_second_at_250_C": 11.0, "log10_rate_constant_per_second": {"r²SCAN+rVV10": [-12.1, -7.7, -4.7, -2.5], "rev-vdW-DF2": [-10.6, -6.5, -3.7, -1.7], "optB88-vdW": [-11.3, -7.0, -4.1, -2.0], "HSE06-D3(BJ)": [-13.0, -8.4, -5.3, -3.0], "ωB97M-V": [-13.2, -8.6, -5.4, -3.2], "spread": [2.6, 2.1, 1.7, 1.5]}}, "log10_rate_per_site_per_second_if_it_were_the_only_reaction": {"r²SCAN+rVV10": [-14.9, -12.3, -10.5, -9.3], "rev-vdW-DF2": [-14.1, -11.6, -10.0, -8.9], "optB88-vdW": [-12.6, -10.4, -8.9, -8.0], "HSE06-D3(BJ)": [-15.2, -12.6, -10.7, -9.4], "ωB97M-V": [-16.3, -13.4, -11.5, -10.1], "spread": [3.7, 3.0, 2.6, 2.1]}}]}, "run_times": ["placing of the adsorbate's starts, by geometry alone: 3 s on 4 vCPUs (AMD EPYC).", "relaxations with a learned potential, and not DFT, 2 runs (117 atoms): 2 to 46 s each on one shared H100.", "anneals by molecular dynamics, and relaxations with a learned potential, and not DFT, 3 runs (117 atoms): 24 to 62 s each on one shared H100.", "search for poses with the learned potential PET-MAD-S 1.6.0 and D3 (117 atoms): 1,576 s on 16 vCPUs (AMD EPYC).", "r²SCAN+rVV10 relaxation, with the learned potential PET-MAD choosing the steps, 12 runs (101 to 117 atoms): 36 to 105 s each on 16 vCPUs (AMD EPYC).", "r²SCAN+rVV10 single point, with a search for lower electronic states, 15 runs (101 to 117 atoms): 45 to 201 s each on 16 vCPUs (AMD EPYC, Intel Xeon).", "r²SCAN+rVV10 relaxation of a molecule in the DFT code, with the learned potential PET-MAD choosing the steps (16 atoms): 26 s on 8 vCPUs (AMD EPYC).", "r²SCAN+rVV10 single point of a molecule in the DFT code, with a search for lower electronic states (16 atoms): 35 s on 8 vCPUs (AMD EPYC).", "search for the step's paths with the learned potential PET-MAD and D3(BJ) (117 atoms): 3,389 s on 16 vCPUs (AMD EPYC).", "first guesses at the step's saddles with the learned potential PET-MAD and D3(BJ) (117 atoms): 544 s on 16 vCPUs (AMD EPYC).", "searches for saddles and their ends with a learned potential, and not DFT, 3 runs (117 atoms): 40 to 374 s each on one shared H100.", "turning groups about their bonds, with no energies: 3 s on 4 vCPUs (AMD EPYC).", "checks of the proposed structures with the learned potential PET-MAD and D3(BJ) (117 atoms): 166 s on 8 vCPUs (AMD EPYC).", "r²SCAN+rVV10 search for saddles and their ends in the DFT code, with the learned potential PET-MAD choosing the steps, 2 runs (117 atoms): 1,904 to 2,895 s each on 16 vCPUs (AMD EPYC, Intel Xeon).", "rev-vdW-DF2 single point, with a search for lower electronic states, 4 runs (101 to 117 atoms): 30 to 42 s each on 16 vCPUs (AMD EPYC).", "optB88-vdW single point, with a search for lower electronic states, 4 runs (101 to 117 atoms): 29 to 52 s each on 16 vCPUs (AMD EPYC).", "HSE06-D3(BJ) single point, with a search for lower electronic states, 4 runs (101 to 117 atoms): 13 to 22 s each on one H200.", "ωB97M-V single point, with a search for lower electronic states, 4 runs (101 to 117 atoms): 26 to 31 s each on one H200.", "rev-vdW-DF2 single point of a molecule in the DFT code, with a search for lower electronic states (16 atoms): 27 s on 8 vCPUs (AMD EPYC).", "optB88-vdW single point of a molecule in the DFT code, with a search for lower electronic states (16 atoms): 27 s on 8 vCPUs (AMD EPYC).", "HSE06-D3(BJ) single point of a molecule in the DFT code, with a search for lower electronic states (16 atoms): 35 s on 8 vCPUs (AMD EPYC).", "ωB97M-V single point of a molecule in the DFT code, with a search for lower electronic states (16 atoms): 96 s on 8 vCPUs (AMD EPYC).", "rev-vdW-DF2 single points on 3 structures in the DFT code, with a search for lower electronic states, 2 runs (117 atoms): 108 to 111 s each on 16 vCPUs (AMD EPYC).", "optB88-vdW single points on 3 structures in the DFT code, with a search for lower electronic states, 2 runs (117 atoms): 109 to 119 s each on 16 vCPUs (AMD EPYC).", "HSE06-D3(BJ) single points on 3 structures in the DFT code, with a search for lower electronic states, 2 runs (117 atoms): 48 to 50 s each on one H200.", "ωB97M-V single points on 3 structures in the DFT code, with a search for lower electronic states, 2 runs (117 atoms): 84 to 98 s each on one H200.", "r²SCAN+rVV10 force constants by finite differences in the DFT code, 8 runs (101 to 117 atoms): 190 to 684 s each on 16 vCPUs (AMD EPYC).", "r²SCAN+rVV10 force constants by finite differences in the DFT code (16 atoms): 436 s on 8 vCPUs (AMD EPYC)."]}